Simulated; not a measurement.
{"formula": "Nd3Ga3Ge2O10S3", "space_group": "P-62c", "property": "an insulator's quasiparticle gap, as photoemission measures it", "method": {"name": "G₀W₀, starting from the crystal as relaxed in r²SCAN", "program": "dft", "settings": {"start": "HSE06"}, "as_run": ["G₀W₀ from HSE06, by the DFT code, on the structure that r²SCAN relaxed in the DFT code, with the screening's full dependence on frequency and without spin–orbit coupling or phonons."], "by_quantity": ["band gap: G₀W₀ from HSE06"], "in_general": "One step of many-body perturbation theory corrects a starting functional's band edges for screened exchange and correlation. Excitons, phonons and spin–orbit coupling, which usually lower absorption edges, are left out. Started from r²SCAN it averaged 0.1 eV above 24 simple solids' measured gaps, and started from HSE06 0.3, scattering by 0.2. From r²SCAN, shallow filled d levels left gaps too narrow, by 1.4 eV in CuCl and 0.5 in ZnO, probably partly because our basis is incomplete. The DFT code calculates the quasiparticle levels. Our own scripts extrapolate them in plane waves and k-points, interpolate the corrections onto the crystal's denser bands, and for heavy atoms may estimate spin–orbit coupling from its effect in r²SCAN.", "caveats": ["The starting structure is from Yan et al., Dalton Transactions, 2025, doi:10.1039/d5dt01100k, with one misprinted coordinate corrected.", "Our PAW files hold the 4f electrons of Nd in the core, as those of a trivalent ion, so its 4f moments and levels are left out unless a method treats that shell by name."]}, "notes": ["G₀W₀ from HSE06, by the DFT code, on the structure that r²SCAN relaxed in the DFT code, with the screening's full dependence on frequency and without spin–orbit coupling or phonons.", "The 4f electrons of Nd are held in the core, so this is the gap between the other bands, and any 4f level inside it is missed. There is no harder PAW file with that core, so every run has the usual one for Nd."], "structure": {"cell": {"a": 10.06, "c": 7.357}, "sites": [["Nd", "6h", 0.0305, 0.3857, 0.25], ["Ga", "6g", 0.8096, 0, 0], ["Ge", "4f", "1/3", "2/3", 0.0065], ["O", "2c", "1/3", "2/3", 0.25], ["O", "6g", 0.1778, 0, 0], ["O", "12i", 0.159, 0.5034, 0.5371], ["S", "6h", 0.0203, 0.6917, 0.25]], "relaxed_in": "r²SCAN", "starting_structure": "a measured one, from a paper's table"}, "values": {"band_gap_by_G₀W₀_from_HSE06_in_eV": 5.68, "least_direct_gap_by_G₀W₀_from_HSE06_in_eV": null, "excess_of_the_least_direct_gap_over_the_band_gap_by_G₀W₀_from_HSE06_in_eV": null}, "notes_on_the_results": {"notes": ["Band gap by G₀W₀: 5.68 eV. Whether it is direct is left open, since the calculated cell is nearly 2 copies of a smaller one, whose bands it folds together.", "In HSE06, G₀W₀'s two edge states lie 4.60 eV apart. With bare exact exchange in place of HSE06's exchange and correlation they would lie 11.9 eV apart, so screening takes back 6.2 eV. The quasiparticles' weights Z are 0.80 at the top and 0.84 at the bottom.", "Convergence: 12 k-points, with the screening and the empty bands cut off at 100 eV, give an unconverged 5.49 eV. Extrapolating the mesh, from 6 and 12 points, changes that by 0.00 eV. Extrapolating the basis, by runs with harder PAW files and cutoffs of up to 260 eV on a coarser mesh, from r²SCAN, and by a remainder that is fitted to higher cutoffs in small cells, changes it by +0.19 eV. The numerical error is about ±0.06 eV, mostly from the basis."], "on_the_method": {"caveats": ["The numerical error is about ±0.06 eV, mostly from the basis."], "uncertainty_of_the_calculation": {"band gap": "0.06 eV"}}}, "run_times": {"this_calculation": ["G₀W₀@HSE06 quasiparticle energies with their ground state (42 atoms, 6 k-points, 1,642 bands, 100 eV screening cutoff): 5.0 min on 16 vCPUs (AMD EPYC).", "G₀W₀@HSE06 quasiparticle energies with their ground state (42 atoms, 12 k-points, 1,642 bands, 100 eV screening cutoff): 2.6 min on 60 vCPUs (AMD EPYC).", "G₀W₀@r²SCAN quasiparticle energies with their ground state (42 atoms, 2 k-points, 1,642 bands, 100 eV screening cutoff): 64 s on 4 vCPUs (AMD EPYC).", "G₀W₀@r²SCAN quasiparticle energies with their ground state, 2 runs (42 atoms, 2 k-points): 49 s (1,778 bands, 105 eV screening cutoff) and 3.0 min (3,306 bands, 165 eV screening cutoff) on 16 vCPUs.", "G₀W₀@r²SCAN quasiparticle energies with their ground state (42 atoms, 2 k-points, 6,341 bands, 260 eV screening cutoff): 6.8 min on 60 vCPUs (AMD EPYC).", "r²SCAN single point with band energies (42 atoms, 3×3×3 k-mesh, bands at 4 k-points): 27 s on 16 vCPUs (Intel Xeon).", "Together these used 12 vCPU-hours."]}}